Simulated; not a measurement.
{"formula": "Eu2Cu(SO4)2(TeO3)2", "space_group": "P-1", "property": "magnetic ground state among collinear orders", "method": {"name": "r²SCAN+U (U = 3 eV on Cu)", "program": "dft", "known_error": "It can choose the wrong order, or give one to a crystal that really has none, and on three antiferromagnets of divalent Cu in our tests, r²SCAN with a U made the strongest coupling 1.3 to 1.9 times the measured one. Its competing phases and elements may have used one too. Put on one zero, their energies agreed within 0.13 meV per atom in nine of ten, but about one magnetic run in fifty ended in another state."}, "notes": ["The moments are spins alone, and a site's is that within a sphere whose radius is about 0.4 of its atom's shortest bond.", "A label such as O4 counts that element's sites, in the structure's order.", "The values with spin–orbit coupling rest on a further run, with no atom moved and the spins started along c. All the others leave it out.", "r²SCAN puts Eu's filled 4f levels too high, which narrows the gap of a compound of divalent Eu or closes it, and its volume can be 5% too small. It also binds trivalent Eu too weakly, by about 0.6 eV for each Eu atom beyond its usual error, in our test against measurement.", "Beside the open 4f shell of trivalent Ce, Eu or Yb, the gap in r²SCAN+U usually opens at the 4f levels, and was 4 to 8 times too narrow in our tests on five oxides."], "caution": "Some of these results are doubtful; see the notes after them.", "values": {"magnetic_order": "ferromagnetic", "kind_of_order_is_decided_in_this_method": false, "net_moment_μB_per_formula_unit": 13.0, "magnetisation_T": 0.52, "site_moments_μB": {"Eu": 5.99, "Cu": 0.71, "O4": 0.04, "O5": -0.03, "O6": 0.04}, "with_spin_orbit": {"sizes_of_spin_moments_μB": {"Eu": 5.96, "Cu": 0.71}, "net_spin_moment_μB_per_formula_unit": 12.95}, "without_it_on_the_same_k_points": {"sizes_of_spin_moments_μB": {"Eu": 5.99, "Cu": 0.71}, "net_spin_moment_μB_per_formula_unit": 13.0}, "list_of_orders": [{"order": "spins opposed in none of the Cu–Cu pairs at 5.21 Å, none of the Eu–Eu pairs at 3.85 Å and all at 4.29 Å", "energy_meV_per_magnetic_atom": -0.4}, {"order": "parallel spins", "energy_meV_per_magnetic_atom": 0}, {"order": "spins opposed in all of the Cu–Cu pairs at 5.21 Å, none of the Eu–Eu pairs at 3.85 Å and all at 4.29 Å", "energy_meV_per_magnetic_atom": 0.2}, {"order": "Cu opposed to Eu", "energy_meV_per_magnetic_atom": 1.0}]}, "structure": {"cell": {"a": 5.213, "b": 7.978, "c": 8.22, "alpha": 61.88, "beta": 74.32, "gamma": 85.3}, "sites": [["Eu", "2i", 0.0668, 0.2518, 0.5174], ["Cu", "1a", 0, 0, 0], ["Te", "2i", 0.4922, 0.7317, 0.1511], ["S", "2i", 0.2567, 0.7467, 0.7543], ["O", "2i", 0.1461, 0.5864, 0.745], ["O", "2i", 0.1376, 0.7472, 0.9367], ["O", "2i", 0.1868, 0.9205, 0.5937], ["O", "2i", 0.2552, 0.9287, 0.153], ["O", "2i", 0.2624, 0.5628, 0.3872], ["O", "2i", 0.2678, 0.1851, 0.7625], ["O", "2i", 0.4519, 0.265, 0.2761]], "relaxed_in": "r²SCAN+U (U = 3 eV on Cu)", "starting_structure": "a measured one from the Crystallography Open Database"}, "ground_state": {"method": "r²SCAN+U", "program": "dft", "energy_above_hull_meV_per_atom": 0}, "notes_on_the_results": {"notes": ["By their coarse meshes of k-points, the list's energies can be several meV off.", "Its Eu has a moment of about 6 μB, which marks it as trivalent, or nearly so. The real trivalent ion has no moment in its ground state, since its orbital moment, which is left out here, cancels its spin. r²SCAN+U also puts its one empty majority-spin 4f level at or just above the Fermi level, which closes any real gap or makes it far too narrow.", "The magnetic order is undecided, since the lowest states are too close to rank with confidence. One of them has opposed spins and no net moment, and the values are for another.", "No state is clearly lower than this one, of those found from 17 collinear starts. The list's distances and energies, per Eu or Cu atom, are from rougher runs with fewer k-points, on the structure relaxed from parallel spins. With the full k-points, and relaxed only where that promised a gain, the best other state lies 0.4 meV per Eu or Cu atom lower. That is so slight that parallel spins are shown by convention. In the rougher runs, an opposed order at +0.2 meV per Eu or Cu atom has a gap in r²SCAN+U that is 0.17 eV wider than parallel spins'. The list leaves out further states, from +0.2 up.", "The electrons with a U may settle in several states, and this is the lowest that a search found in this cell."]}}